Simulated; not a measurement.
{"formula": "BeInVF6", "space_group": "P1", "property": "band gap", "method": {"name": "HSE06, without phonons or spin–orbit coupling", "program": "dft", "known_error": "In our tests on 44 magnetic insulators of 3d metals, HSE06 missed the measured gap, mostly an edge of absorption, by 0.7 eV on average, and was usually too wide."}, "notes": ["Excitations within a partly filled d shell can absorb light far below this gap.", "HSE06 with spin–orbit coupling isn't set up here for magnets.", "Spin–orbit coupling, which is left out, may change this gap.", "Coordinates of k are in the reciprocal axes of the conventional cell.", "The remaining notes are on the crystal's structure and ground state.", "r²SCAN+U+rVV10 can choose the wrong magnetic order, or give one to a crystal that really has none."], "caution": "The crystal's structure or ground state is in some doubt; see the notes after the results.", "structure": {"cell": {"a": 4.803, "b": 5.261, "c": 5.683, "alpha": 87.22, "beta": 86.54, "gamma": 65.73}, "sites": [["Be", "1a", 0, 0, 0], ["In", "1a", 0.3013, 0.2914, 0.4522], ["V", "1a", 0.5667, 0.6365, 0.8956], ["F", "1a", 0.1968, 0.9589, 0.76], ["F", "1a", 0.2639, 0.8058, 0.1641], ["F", "1a", 0.3624, 0.4164, 0.84], ["F", "1a", 0.7597, 0.8789, -0.0096], ["F", "1a", 0.7945, 0.5542, 0.6114], ["F", "1a", 0.8666, 0.3056, 0.0718]], "relaxed_in": "r²SCAN+U+rVV10 (U = 1 eV on V)", "starting_structure": "a calculated one from the Alexandria database"}, "values": {"band_gap_eV": 2.99, "gap_type": "direct", "valence_top_at": "zone-boundary point k = (0.5, 0, 0.5)", "conduction_bottom_at": "zone-boundary point k = (0.5, 0, 0.5)", "least_direct_gap_eV": 2.99, "band_gap_with_spin_orbit_eV": null, "sizes_of_the_largest_moments_within_atomic_spheres_μB": {"V": 1.49}}, "ground_state": {"method": "r²SCAN+U+rVV10", "program": "dft", "energy_above_hull_meV_per_atom": 71, "band_gap_eV": 1.75, "magnetic_order": "ferromagnetic", "kind_of_order_is_decided_in_this_method": false}, "notes_on_the_results": {"notes": ["Both edges belong to the majority spin.", "The remaining notes are on the crystal's structure and ground state.", "The magnetic order is undecided, since the lowest states are too close to rank with confidence.", "The gap depends on the order: in r²SCAN+U+rVV10 and on the same k-points, another state, with opposed spins and no net moment, has a gap that is 0.11 eV wider."]}, "run_times": {"this_property": ["HSE06 single point with band energies (9 atoms, 60 k-points, bands at 9 k-points, spin-polarised): 85 s on 16 vCPUs (Intel Xeon)."]}}